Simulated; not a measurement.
{"step": "SiH3F* → SiH2F* + H*", "face": "NbSi₂(10-12)", "about": "Part of a network of reactions for the thermal atomic layer deposition of NbSi2 on itself. The slab was cut from the crystal at rev-vdW-DF2's lattice (a = 4.810, c = 6.607 Å), and is 7.6 Å thick, with its lowest 52% of atoms held and Si outermost. In rev-vdW-DF2 it had the lowest surface energy, by only 1 to 3%, of 24 endings of 6 low-index faces that aren't polar, each in its smallest cell, at chemical potentials midway between those of the film's equilibria with its two neighbouring solids. In rev-vdW-DF2's tests of this slab with Cl, CO and an adatom, a finer k-mesh than the energies' moved an energy of adsorption by up to 0.006 eV (0.5%), a wider cell (where the site was the same) by 0.01 eV (1.0%), and more held layers by 0.03 eV (2.5%), where the percentages are of those energies' mean size.", "method": "Plane-wave PAW DFT in our DFT code. rev-vdW-DF2 made the structures and vibrations, from starts that learned potentials proposed, and r²SCAN+rVV10, optB88-vdW and RPBE are single points on those structures. optB88-vdW is close kin to rev-vdW-DF2, so their agreement shows little, and RPBE has no dispersion, so it binds large fragments too weakly. A star marks what is adsorbed. Each fragment is alone in its cell on a clean face, where a film that grows is crowded and rough. Energies are electronic, with no zero-point energy unless they say so. The slab is Nb27Si60, with its lowest 45 atoms held, in a cell of 1.53 nm² by 22.5 Å, with a dipole correction. Its k-mesh is 2×2 shifted for structures and 3×3 shifted for energies, which are extrapolated from a Gaussian smearing of 0.2 eV. Each energy had a search for lower electronic states. rev-vdW-DF2's also tested for a magnet, and the other methods have spin only where it found one. Wavenumbers are with the slab held still, so by the reduced mass the stretch of a bond to one of its atoms is too low, by up to about half where that atom is much the lighter. Reactants and products are each at their lowest found, and apart, from runs that aren't among those timed here. For a metal complex that any cycle doses, a whole silane, H2, O2, O3 and N2O, that is only among the forms in which it lands from the gas. Free molecules and solids were relaxed in rev-vdW-DF2 too, in cells and meshes of their own, and each method has one cutoff for them and the slab. Atoms count as bonded within 1.22 times the sum of their covalent radii plus 0.1 Å, and hollows of different stacking aren't told apart.", "search": "The learned potential PET-MAD began 18 scans and 40 guesses with the bonds half made, and refined the lowest, which it also tried at 24 other places. Another learned potential climbed from 32 copies of the lowest tops. DFT tried 3 of the lowest paths, and a lower one may exist. Moves between sites and conformers are taken to be faster than the step. One calculator jumped between all these structures, which is the likely cause of any warning on its trajectory's energy.", "known_errors": ["Against 15 barriers of small molecules on Ru, Rh, Ir and NiAl, derived from measurements (three are those of functionals that match molecular beams, one of them RPBE), the mean absolute error was 0.41 eV (46% of the mean size) in rev-vdW-DF2, 0.50 (55%) in r²SCAN+rVV10, 0.35 (39%) in optB88-vdW and 0.16 (18%) in RPBE. On average rev-vdW-DF2 put the 7 from the gas 0.56 eV (77%) too low, the 5 splittings on the surface 0.29 eV (31%) too low and the 3 recombinations 0.28 eV (22%) too high. In rev-vdW-DF2, 29 differences between them of over 0.2 eV (0.87 on average) were 58% off, and 86% had the right sign. So rev-vdW-DF2 missed our pass mark (0.2 eV and 25%, with differences under 50% off and 85% right in sign). RPBE met it. Trends between faces are barely tested. No measured case had a halogen, a precursor or a large ligand, or was on Mo or a silicide.", "A random 162 steps were searched again on PET-MAD alone, about three times as hard and from another seed. In rev-vdW-DF2 its top was over 0.1 eV lower (about 14% of a typical barrier) in 24, and that much higher in 11. Only 10 of the lower ones were converged saddles that lead to the products, and those were at most 0.5 eV lower.", "As a test of the program alone, VASP made r²SCAN+rVV10 single points on the same structures for 1099 steps of smaller fragments without spin. Its barriers differed from our DFT code's by a mean 0.004 eV (0.6% of their mean size), and by at most 0.03."], "outcome": "The top is a saddle that was converged on DFT's forces, with a negative curvature along its mode. DFT relaxations from its two sides gave the structures before and after it. Those could stop at 0.05 eV/Å, so either may be a shelf and no true minimum.", "top_above_the_reactants_eV": {"rev-vdW-DF2": 0.05, "r²SCAN+rVV10": 0.06, "optB88-vdW": 0.07, "RPBE": 0.05, "range": "0.02 eV, of values near zero (0.02 eV without RPBE)"}, "top_above_the_free_molecule_eV": {"rev-vdW-DF2": -0.95, "r²SCAN+rVV10": -1.03, "optB88-vdW": -0.78, "RPBE": -0.29, "range": "0.74 eV, 97% of their mean size (0.25 eV without RPBE)", "signs": "agree"}, "reaction_energy_eV": {"rev-vdW-DF2": -0.34, "r²SCAN+rVV10": -0.41, "optB88-vdW": -0.41, "RPBE": -0.35, "range": "0.07 eV, 19% of their mean size (0.07 eV without RPBE)", "signs": "agree"}, "rates": {"about": "By transition-state theory, at kT/h over the highest in free energy of the top and the two sides, with no tunnelling, diffusion or count of equivalent paths. Where two fragments meet, a constant is per site, and is to be multiplied by both coverages. The adsorbate's atoms vibrate harmonically on a rigid slab, with imaginary modes and those under 50 cm⁻¹ raised to that, which understates the entropy of what is loosely bound.", "°C": [200, 300, 400], "forward": {"rev-vdW-DF2_zero_point_change_to_the_top_eV": -0.06, "rev-vdW-DF2_prefactor_over_the_top_at_300_°C_per_s": "9.7e+12", "log10_rate_constant_per_s": {"rev-vdW-DF2": [13.0, 13.1, 13.1], "r²SCAN+rVV10": [12.9, 13.0, 13.0], "optB88-vdW": [12.8, 12.9, 13.0], "RPBE": [13.0, 13.1, 13.1], "range": [0.2, 0.2, 0.1], "range_without_RPBE": [0.2, 0.2, 0.1]}}, "backward": {"rev-vdW-DF2_zero_point_change_to_the_top_eV": -0.05, "rev-vdW-DF2_prefactor_over_the_top_at_300_°C_per_s": "6.2e+12", "log10_rate_constant_per_s": {"rev-vdW-DF2": [9.2, 9.9, 10.4], "r²SCAN+rVV10": [8.3, 9.1, 9.7], "optB88-vdW": [8.3, 9.1, 9.7], "RPBE": [9.0, 9.7, 10.2], "range": [0.9, 0.8, 0.7], "range_without_RPBE": [0.9, 0.8, 0.7]}}, "from_the_gas": {"about": "Of an ideal gas that is trapped at every collision, and then either leaves or takes this step, on 15 sites a nm².", "collisions_per_site_and_s_at_10_Pa": [11000.0, 10000.0, 9600.0], "log10_chance_per_collision": {"rev-vdW-DF2": [0.0, 0.0, 0.0], "r²SCAN+rVV10": [0.0, 0.0, 0.0], "optB88-vdW": [0.0, 0.0, 0.0], "RPBE": [-0.6, -1.0, -1.3], "range": [0.6, 1.0, 1.3], "range_without_RPBE": [0.0, 0.0, 0.0]}}}, "in_rev-vdW-DF2": {"apart": {"SiH3F*": "Si to 2 Nb and 1 Si; H to 1 Nb (×2)", "SiH2F*": "Si to 1 Nb and 1 Si; H to 1 Nb", "H*": "H to 1 Nb and 1 Si"}, "along_the_path": {"before": {"eV_against_the_top_on_the_structures_mesh": -0.05, "parting_Si2–H4_Å": 1.69, "bonded": "Si to 2 Nb and 1 Si; H to 1 Nb (×2)"}, "top": {"eV_against_the_top_on_the_structures_mesh": 0.0, "parting_Si2–H4_Å": 1.99, "bonded": "Si to 2 Nb and 1 Si; H to 1 Nb (×2)"}, "after": {"eV_against_the_top_on_the_structures_mesh": -0.27, "parting_Si2–H4_Å": 2.81, "bonded": "Si to 2 Nb and 1 Si; H to 1 Nb; H to 1 Nb and 1 Si"}}, "at_the_top": {"bonds_to_the_slab_Å": {"Si2–Nb(s)": [2.63, 2.81], "Si2–Si(s)": [2.65], "H3–Nb(s)": [1.94], "H4–Nb(s)": [1.87]}, "own_bonds_Å": {"F1–Si2": 1.64, "Si2–H3": 1.65, "Si2–H5": 1.5}, "bader_charge_e": -0.65, "bader_charges_e": {"F1": -0.88, "Si2": 1.83, "H3": -0.61, "H4": -0.36, "H5": -0.64}, "work_function_eV": {"clean": 4.98, "with_it": 5.03}, "d_band_centre_of_the_bonded_atoms_when_clean_eV": 0.62, "largest_move_of_a_slab_atom_Å": 0.16, "wavenumbers_cm-1": "531i 90 110 184 231 283 491 589 709 761 799 1283 1450 1507 2119", "structure_Å": "F1 0.00 0.00 2.12; Si2 1.32 0.49 1.28; H3 2.17 -0.92 1.26; H4 0.91 2.33 0.64; H5 2.15 1.11 2.36; Nb(s) 1.05 1.60 -1.08; Nb(s) 2.41 -1.26 -0.63; Si(s) 3.53 1.14 -0.02"}}, "run_times": ["a search for a fragment's poses with the learned potential PET-MAD (92 atoms): 308 s on 16 vCPUs (AMD EPYC).", "a search for a step's saddles with the learned potential PET-MAD (92 atoms): 569 s on 16 vCPUs (AMD EPYC).", "rev-vdW-DF2 search for a saddle and its ends in our DFT code, with the learned potential PET-MAD choosing the steps (92 atoms): 653 s on 16 vCPUs (AMD EPYC).", "rev-vdW-DF2 relaxation of a slab in our DFT code (87 atoms): 33 s on 16 vCPUs (AMD EPYC).", "rev-vdW-DF2 single point on a slab in our DFT code, with a search for lower electronic states, 3 runs (87 to 92 atoms): 16 to 223 s each on 16 vCPUs (AMD EPYC).", "r²SCAN+rVV10 single point on a slab in our DFT code, with a search for lower electronic states, 2 runs (87 to 92 atoms): 126 to 132 s each on 16 vCPUs (AMD EPYC).", "optB88-vdW single point on a slab in our DFT code, with a search for lower electronic states, 2 runs (87 to 92 atoms): 36 to 61 s each on 16 vCPUs (AMD EPYC).", "RPBE single point on a slab in our DFT code, with a search for lower electronic states, 2 runs (87 to 92 atoms): 31 to 46 s each on 16 vCPUs (AMD EPYC).", "searches for saddles and their ends with a learned potential, and not DFT (92 atoms): 22 s on one shared H100.", "rev-vdW-DF2 force constants of an adsorbate by finite differences in our DFT code (92 atoms): 356 s on 16 vCPUs (AMD EPYC)."]}